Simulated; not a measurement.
{"formula": "MgZrF6", "space_group": "Fm-3m", "property": "band gap", "method": {"name": "HSE06, without phonons or spin–orbit coupling, but for the values that name the coupling", "program": "dft"}, "structure": {"cell": {"a": 7.981}, "sites": [["Mg", "4a", 0, 0, 0], ["Zr", "4b", 0.5, 0.5, 0.5], ["F", "24e", 0.2479, 0, 0]], "relaxed_in": "r²SCAN", "starting_structure": "a calculated one from the Materials Project"}, "values": {"band_gap_eV": 9.15, "gap_type": "direct", "valence_top_at": "Γ", "conduction_bottom_at": "Γ", "least_direct_gap_eV": 9.15, "band_gap_with_spin_orbit_eV": 9.11}, "ground_state": {"method": "r²SCAN", "program": "dft", "energy_above_hull_meV_per_atom": 0, "band_gap_eV": 7.59, "magnetic_order": "none"}, "notes_on_the_results": {"notes": ["The gap with spin–orbit coupling is HSE06's, less the 0.04 eV that the coupling takes from the gap in r²SCAN on this structure."], "on_the_method": {"known_error": "In our tests on 19 halides to which it gave over 6 eV, HSE06 was 2 eV narrower than the measured gap on average."}}, "run_times": {"this_property": ["HSE06 single point (8 atoms, 4×4×4 k-mesh): 6 s on 16 vCPUs (AMD EPYC).", "r²SCAN+SOC single point with band energies (8 atoms, 4×4×4 k-mesh, with a search for the band edges over many further k-points): 7 s on 16 vCPUs (Intel Xeon).", "Together these used 3.5 vCPU-minutes.", "Of these, the runs added for a study of the band edges with spin–orbit coupling (methods run: r²SCAN+SOC) used 1.9 vCPU-minutes.", "A calculation may also rest on runs that weren't added for it."]}}